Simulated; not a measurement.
{"formula": "Sc4C3", "space_group": "I-43d", "property": "vacancy", "of": {"defect": "Sc vacancy", "charge": 0}, "method": {"name": "r²SCAN supercell, relaxed in a fixed cell", "program": "dft", "known_error": "In 25 pure metals the vacancy's energy was 0.3 eV from the measured one on average and up to 1.1 eV off, and five vacancies other than O's in compounds with a gap were 0.2 to 1.1 eV too low; no alloy or metallic compound was checked, and of magnetic compounds only two oxides, whose O vacancies were 0.3 and 0.9 eV too high."}, "notes": ["Only the neutral defect was calculated, though in a crystal with a gap a charged one may cost less.", "The remaining notes are on the crystal's structure and ground state.", "In an intermetallic compound, boride, carbide or silicide of a transition metal, the gap in r²SCAN can be too wide as well as too narrow."], "values": {"formation_energy_with_its_atom_put_in_its_element_eV": null, "element_as": null, "change_of_net_moment_muB": null}, "structure": {"cell": {"a": 7.203}, "sites": [["Sc", "16c", 0.0491, 0.0491, 0.0491], ["C", "12a", 0.375, 0, 0.25]], "relaxed_in": "r²SCAN", "starting_structure": "a calculated one from the Materials Project"}, "ground_state": {"method": "r²SCAN", "program": "dft", "energy_above_hull_meV_per_atom": 0, "magnetic_order": "none"}, "notes_on_the_results": {"notes": ["Its energy isn't settled. The electrons or holes that it frees crowd the bands of so small a supercell, which can make its energy far too high. In a supercell of 70 atoms that repeats every 10.2 Å, the calculation gave 4.32 eV for the vacancy, against hcp Sc (space group P6_3/mmc, ferromagnetic in r²SCAN, unlike the real metal; the moments lower it by about 40 meV per atom). That is after 1.36 eV was taken off, by an estimate, for electrons or holes that crowd the bands. A lone vacancy's energy in this crystal may be very different, so nothing here counts as a value. A learned potential (PET-OMat) gave DFT its first guess."]}, "run_times": {"this_property": ["The learned potential PET-OMat, relaxations of a supercell with a vacancy (69 atoms, 1 defect position): 49 s on 16 vCPUs (Intel Xeon).", "r²SCAN relaxation in a fixed cell, 4 runs (16 k-points): from 2.9 min (69 atoms, 5 steps) to 21 min (69 atoms, 18 steps) on 16 vCPUs (AMD EPYC), summing to 45 min.", "r²SCAN single point, 7 runs (69 atoms): from 74 s (50 k-points) to 14 min (50 k-points, spin-polarised) on 16 vCPUs, summing to 32 min.", "r²SCAN single point, 2 runs (14 atoms): 8 s (80 k-points) and 9 s (250 k-points) on 4 vCPUs (AMD EPYC).", "Together these used 21 vCPU-hours.", "Its runs, timed or not, include those on the perfect crystal, but not any shared ones behind its element's energy."]}}